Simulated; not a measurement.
{"formula": "Fe3CoPt6", "space_group": "P2_1/m", "property": "electric field gradients and quadrupole couplings", "method": {"name": "r²SCAN", "program": "dft", "known_error": "These runs use the DFT code's usual PAW data, as the ground state did."}, "notes": ["The gradients are for atoms at rest. Vzz is the tensor's principal value of largest size. A coupling is the size of eQVzz/h, for the isotope's tabulated quadrupole moment Q (Stone, IAEA, INDC(NDS)-0833, 2021). A site's number counts its element's sites in the structure's order.", "Spin–orbit coupling is left out, which can move the gradients at and beside Pt. In our tests it moved some heavy elements' by next to nothing, and Bi's in Bi₂Se₃ by over half.", "The gradients are those of the magnetic state, whose order, uneven filling of the orbitals or slight distortion can give a site a gradient or an asymmetry that the structure's symmetry forbids. Where it makes a site's atoms differ, the largest is given. An NQR line leaves out the hyperfine field of that order, which would split it.", "The remaining notes are on the crystal's structure and ground state.", "r²SCAN puts the magnetic metals Cr, Fe and Co too low in energy beside many of their compounds, so one that has been made can seem unstable, most of all where that element is among its competing phases.", "r²SCAN can give a metal moments that are too large, or that the real one lacks, and can choose the wrong order."], "caution": "Some of these results are doubtful; see the notes after them.", "values": {"sites": {"Fe1": {"Vzz_1e21_V_per_m2": 2.28, "asymmetry": 0.03}, "Fe2": {"Vzz_1e21_V_per_m2": 1.1, "asymmetry": 0.98}, "Fe3": {"Vzz_1e21_V_per_m2": 3.5, "asymmetry": 0.12}, "Co": {"Vzz_1e21_V_per_m2": -1.07, "asymmetry": 0.06, "isotope": "59Co", "quadrupole_coupling_size_MHz": 10.8, "highest_NQR_line_MHz": 2.32}, "Pt1": {"Vzz_1e21_V_per_m2": 3.34, "asymmetry": 0.33, "Vzz_axis": "at 33° to its shortest bond (to Co)"}, "Pt2": {"Vzz_1e21_V_per_m2": -3.37, "asymmetry": 0.26, "Vzz_axis": "towards a neighbouring Pt"}, "Pt3": {"Vzz_1e21_V_per_m2": 7.06, "asymmetry": 0.23, "Vzz_axis": "at 77° to its shortest bond (to Fe)"}, "Pt4": {"Vzz_1e21_V_per_m2": 3.49, "asymmetry": 0.86, "Vzz_axis": "towards a neighbouring Fe"}, "Pt5": {"Vzz_1e21_V_per_m2": 4.46, "asymmetry": 0.43, "Vzz_axis": "towards a neighbouring Fe"}, "Pt6": {"Vzz_1e21_V_per_m2": 3.65, "asymmetry": 0.12, "Vzz_axis": "towards a neighbouring Fe"}}}, "structure": {"cell": {"a": 7.238, "b": 4.391, "c": 9.461, "beta": 109.74}, "sites": [["Fe", "2e", 0.094, 0.25, 0.2384], ["Fe", "2e", 0.2945, 0.25, 0.0289], ["Fe", "2e", 0.6954, 0.25, 0.6271], ["Co", "2e", 0.9037, 0.25, 0.435], ["Pt", "2e", 0.0829, 0.25, 0.7228], ["Pt", "2e", 0.2875, 0.25, 0.5271], ["Pt", "2e", 0.4905, 0.25, 0.3297], ["Pt", "2e", 0.4985, 0.25, 0.8344], ["Pt", "2e", 0.7057, 0.25, 0.1391], ["Pt", "2e", 0.8961, 0.25, 0.9293]], "relaxed_in": "r²SCAN", "starting_structure": "a calculated one from the Alexandria database"}, "ground_state": {"method": "r²SCAN", "program": "dft", "energy_above_hull_meV_per_atom": 47, "magnetic_order": "ferromagnetic"}, "notes_on_the_results": {"notes": ["By Löwdin's projections in the DFT code, Pt3's d orbitals hold 9.05 electrons, and dxy + dx²−y² − (dxz + dyz)/2 − dz² is −0.04, with z along the axis of Vzz; Pt5's d orbitals hold 9.03 electrons, and dxy + dx²−y² − (dxz + dyz)/2 − dz² is −0.01, with z along the axis of Vzz; Pt6's d orbitals hold 9.06 electrons, and dxy + dx²−y² − (dxz + dyz)/2 − dz² is −0.02, with z along the axis of Vzz. These counts move charge from anions to cations, so they compare only between sites with like neighbours, and to about 0.03 electron. A positive imbalance makes Vzz more positive, but uneven p orbitals, which aren't counted, often outweigh it.", "The gradient at Pt1, Pt2, Pt3, Pt4, Pt5 and Pt6 is what is left of large parts that cancel.", "At Fe1, Fe2, Fe3 and Co, a coarser mesh of k-points may change the gradient by up to a quarter, or by 0.04 × 10²¹ V/m² where it is small.", "We haven't compared a gradient at Pt1, Pt2, Pt3, Pt4, Pt5 and Pt6 with measurement, so the known error doesn't cover it.", "Where the asymmetry is near 1, Vzz's sign and axis say little."]}, "run_times": {"this_property": ["r²SCAN single point with electric field gradients (20 atoms, 700 k-points, spin-polarised): 6.8 min on 16 vCPUs (Intel Xeon).", "r²SCAN single point with electric field gradients on a coarser k-mesh as a check (20 atoms, 320 k-points, spin-polarised): 2.3 min on 16 vCPUs (Intel Xeon).", "r²SCAN single point (20 atoms, 320 k-points, spin-polarised): 5.5 min on 16 vCPUs (Intel Xeon).", "Together these used 3.9 vCPU-hours."]}}